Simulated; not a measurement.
{"material": "amorphous Hf₇₄La₁₇Si₉ oxide", "nominal_atomic_percent": {"Hf": 25.39, "La": 5.83, "O": 65.69, "Si": 3.09}, "how_its_cells_were_made": "The learned potential PET-MAD-S 1.6 cooled 6 melts of about 101 atoms (starting temperature 4300 to 4500 K) at 94 to 99 K/ps, with its pressure corrected to DFT's, to 45% of their starting temperature, and then to 300 K in a few ps. VASP, in r²SCAN+rVV10 without spin, then relaxed each glass's atoms and volume at 0 K. Springs kept the hot anions from pairing. So fast a quench leaves more disorder than a real glass has, and the composition may really crystallise or unmix.", "cells": 6, "density": {"method": "The volume that VASP's r²SCAN+rVV10 gave after the learned potential's quench.", "known_error": "It was 4% from the measured density (root mean square) in 45 oxide glasses and dense films.", "g_per_cm3": 8.27}, "thermal_conductivity": {"method": "Calculated by the harmonic theory of Allen and Feldman, in r²SCAN+rVV10 without spin, by our plane-wave PAW DFT code. That relaxed each cell's atoms again at its volume, to 0.003 eV/Å, and found its force constants by perturbation theory, at 500 eV and Γ. They were interpolated to 4×4×4 wavevectors, with the long-ranged forces of the Born charges. A mode's diffusivity sums its couplings to the others by the heat flux, and we gave that sum's delta function a Gaussian's standard deviation of 1.1 meV, which is four spacings of the lower half of the modes. The modes have Bose–Einstein statistics, and the structure is frozen at every temperature. Anharmonicity, the long free paths of sound waves, any electrons' heat and a film's interfaces are left out.", "known_error": "It usually reads low, and it failed its check on films. For about 55 bulk oxide glasses at room temperature, it gave a median 0.8 of the measured value, and 0.65 to 1.1 for eight in ten. About a quarter of those were measured as diffusivities, which we multiplied by our own heat capacities. For 19 oxide and nitride films the median was 0.8 too, but that range was 0.5 to 1.6, and it predicted the changes between one laboratory's films no better than assuming none. In–Zn and In–Ga–Zn oxides read 0.45 to 0.75, and no oxide of Hf or Zr could be checked. Other temperatures are nearly unchecked, and the cold values can be much lower still, as Si₃N₄'s was at 100 K.", "numerical_tests": "In tests on three to fourteen oxide cells each, other k-points, a higher cutoff or HSE06 moved the value at 300 K by under 2%. Twice the atoms moved Al₂O₃'s by 2%, and SiO₂'s by −1 ± 8%. VASP's force constants, with our own sum, agreed within 3% in two cells.", "cautions": ["Some of these results are doubtful; see the notes after them."], "at_300_k_w_per_m_k": 0.776, "its_standard_error_over_the_cells": 0.02, "by_cell_at_300_k_w_per_m_k": {"1": 0.746, "2": 0.752, "3": 0.799, "4": 0.86, "5": 0.762, "6": 0.738}, "thermal_diffusivity_at_300_k_mm2_per_s": 0.323, "by_temperature_w_per_m_k": {"100 K": 0.396, "150 K": 0.538, "200 K": 0.644, "250 K": 0.721, "300 K": 0.776, "400 K": 0.844, "500 K": 0.882, "600 K": 0.904}, "notes_on_the_results": {"cautions": ["In cell 1, the Bragg reflections are near or over our limit for a glass, so there may be some crystalline order.", "In cell 4, some interpolated modes away from Γ are imaginary, and are left out."]}}, "minimum_thermal_conductivity": {"method": "Cahill and Pohl's formula, for comparison, with the speeds of sound from Voigt's averages of VASP's r²SCAN+rVV10 elastic constants. For those a learned potential proposed how the ions follow a strain.", "known_error": "For about 75 oxides and nitrides, the value at 300 K was a median 1.0 times the measured one, and 0.7 to 1.6 for eight in ten. Such cells' Young's moduli average about a fifth under the measured ones, so the speeds are probably a tenth low.", "longitudinal_and_transverse_speeds_km_per_s": [4.81, 2.46], "at_300_k_w_per_m_k": 0.88, "at_high_temperature_w_per_m_k": 0.98}, "thermodynamics": {"method": "Our harmonic sums over the same r²SCAN+rVV10 modes of our DFT code, at constant volume.", "known_error": "They weren't checked against measurements. They leave out anharmonicity, expansion, the glass transition and the configurational entropy.", "heat_capacity_j_per_g_k": {"100 K": 0.127, "150 K": 0.185, "200 K": 0.231, "250 K": 0.265, "300 K": 0.29, "400 K": 0.323, "500 K": 0.342, "600 K": 0.353}, "vibrational_entropy_at_300_k_j_per_k_and_mole_of_atoms": 20.7, "zero_point_energy_mev_per_atom": 68.0}, "vibrations": {"method": "Our sums over the same harmonic r²SCAN+rVV10 modes and Allen–Feldman diffusivities of our DFT code, with the cells pooled. A participation ratio is 1 where all atoms share a mode's energy equally.", "known_error": "They weren't checked against measurements. In four cells of various glasses, VASP's wavenumbers agreed within about 5 cm⁻¹ (root mean square). So small a cell describes the lowest band poorly, and overstates a localised mode's participation ratio.", "columns": ["per cent of the modes", "their mean diffusivity in mm²/s", "per cent of the conductivity at 300 K", "their mean participation ratio at Γ", "per cent of the infrared intensity at Γ, by the Born charges of every cell"], "by_wavenumber_per_cm": {"0 to 100": [10.7, 0.514, 22.4, 0.23, 1.1], "100 to 200": [20.1, 0.352, 27.8, 0.3, 5.7], "200 to 300": [14.7, 0.244, 13.1, 0.35, 16.9], "300 to 400": [13.3, 0.282, 12.2, 0.33, 26.6], "400 to 500": [13.3, 0.302, 11.3, 0.31, 22.0], "500 to 600": [11.5, 0.289, 7.9, 0.3, 11.5], "600 to 700": [6.8, 0.287, 3.8, 0.25, 5.3], "700 to 800": [5.1, 0.159, 1.3, 0.15, 3.1], "800 to 900": [2.0, 0.062, 0.2, 0.06, 2.8], "900 to 1000": [1.8, 0.051, 0.1, 0.04, 3.5], "1000 to 1100": [0.5, 0.046, 0.0, 0.03, 1.4], "1100 to 1200": [0.1, 0.034, 0.0, 0.02, 0.1]}}, "dielectric_response": {"method": "Perturbation theory in r²SCAN+rVV10 by our DFT code, on a shifted 2×2×2 mesh, with the ions' part from the harmonic modes at Γ. One soft mode can dominate that part in a cell, so these are medians over every cell.", "known_error": "These weren't themselves checked against measurements. In 356 oxide cells both constants were a median 2% above those of a method in VASP, whose static constant erred by about 25% against measured oxides. That one was 1.6 to 1.8 times too high for five of nine films with much La or Zr, and only 0.4 to 0.6 of the four highest measured constants, those of Nb₂O₅, SrTa₂O₆, LaLuO₃ and a bismuth borate.", "electronic_dielectric_constant": 4.11, "static_dielectric_constant": 19.1, "mean_born_charges_e": {"Hf": 4.89, "La": 4.28, "O": -2.44, "Si": 3.48}}, "run_times": ["r²SCAN+rVV10 relaxation, perturbation theory with a field and Allen–Feldman sums in our DFT code, 6 runs (99 to 102 atoms): 742 to 946 s each on 16 vCPUs (AMD EPYC)."]}